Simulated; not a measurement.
{"material": "amorphous Mo₅₉Nb₂₅Ti₁₆", "nominal_atomic_percent": {"Mo": 59.0, "Nb": 25.0, "Ti": 16.0}, "how_its_cells_were_made": "The learned potential PET-MAD-S 1.6 cooled 6 melts of about 100 atoms (starting temperature 2000 to 2300 K) at 46 to 160 K/ps, with its pressure corrected to DFT's, to 45% of their starting temperature, and then to 300 K in a few ps. VASP, in r²SCAN at one k-point, without spin, then relaxed each glass's atoms and volume at 0 K. So fast a quench leaves more disorder than a real glass has, and the composition may really crystallise or unmix.", "cell": "Number 3 of 5. One cell's values scatter about the glass's.", "atoms_in_the_cell": {"Mo": 58, "Nb": 24, "Ti": 16}, "structure": {"method": "A learned potential's quench, relaxed in r²SCAN by VASP.", "cubic_cell_side_angstrom": 11.81, "positions_angstrom": {"Mo": [[7.76, 5.04, 11.29], [1.57, 11.61, 0.89], [4.89, 2.22, 4.56], [0.81, 3.6, 4.2], [6.14, 4.38, 5.96], [11.64, 9.0, 2.13], [2.5, 5.6, 7.68], [7.62, 10.56, 0.98], [1.92, 6.6, 10.03], [4.36, 10.72, 1.3], [0.02, 1.88, 11.31], [5.59, 1.58, 1.99], [5.72, 6.69, 4.41], [7.78, 3.84, 1.88], [7.78, 0.94, 8.77], [7.43, 2.43, 11.12], [3.11, 3.3, 2.63], [6.38, 8.23, 8.66], [3.26, 4.6, 5.04], [4.95, 6.06, 7.37], [9.39, 5.67, 6.71], [1.73, 8.09, 7.21], [6.37, 1.39, 6.69], [9.11, 8.95, 2.01], [1.14, 3.28, 7.1], [2.37, 9.1, 2.52], [5.52, 4.34, 3.03], [3.34, 0.18, 3.11], [10.16, 9.15, 11.24], [7.77, 6.54, 2.7], [8.09, 1.18, 1.54], [8.2, 4.71, 4.55], [5.42, 10.72, 8.68], [0.39, 11.14, 3.56], [4.4, 11.79, 6.14], [8.27, 3.15, 7.15], [1.89, 0.87, 7.33], [2.7, 10.52, 8.24], [9.83, 10.56, 8.38], [3.61, 7.91, 0.21], [3.71, 6.62, 2.7], [9.11, 0.66, 6.04], [0.11, 8.52, 9.22], [7.67, 5.83, 8.75], [0.79, 6.97, 0.43], [10.68, 8.02, 6.82], [3.62, 8.31, 9.1], [11.55, 1.08, 5.31], [5.79, 6.08, 1.02], [3.51, 10.87, 10.67], [0.5, 8.54, 4.72], [7.83, 7.66, 11.29], [4.58, 9.49, 3.94], [0.79, 1.75, 2.35], [7.52, 7.38, 6.24], [10.08, 2.16, 3.28], [7.56, 2.25, 4.25], [5.59, 9.09, 11.1]], "Nb": [[3.44, 3.97, 9.67], [3.91, 2.9, 7.09], [0.65, 4.18, 10.17], [1.98, 1.5, 9.76], [1.05, 6.25, 3.01], [3.1, 5.07, 0.5], [5.26, 3.52, 0.05], [9.8, 9.88, 5.22], [9.97, 3.27, 0.52], [2.94, 7.35, 5.07], [4.77, 1.36, 9.21], [7.38, 9.09, 4.21], [10.68, 11.57, 1.02], [9.55, 3.58, 9.43], [9.94, 7.28, 4.15], [9.32, 0.5, 10.73], [11.6, 5.75, 8.2], [0.21, 11.17, 9.96], [10.41, 4.75, 3.26], [10.8, 1.42, 8.27], [4.92, 8.89, 6.39], [0.12, 10.57, 6.88], [3.2, 1.75, 0.38], [5.17, 6.15, 10.21]], "Ti": [[10.49, 3.35, 5.96], [7.48, 10.36, 6.98], [9.05, 8.0, 8.74], [0.45, 5.8, 5.65], [2.41, 10.33, 5.3], [9.3, 11.53, 3.37], [6.33, 3.67, 8.86], [6.35, 11.68, 3.92], [10.41, 6.22, 10.54], [9.99, 6.46, 1.22], [7.76, 10.18, 9.98], [5.96, 8.55, 1.95], [6.02, 0.24, 11.36], [2.3, 1.58, 4.88], [1.47, 9.32, 11.44], [0.58, 4.26, 1.16]]}}, "density": {"method": "The volume that VASP's r²SCAN gave after the learned potential's quench.", "known_error": "Against 31 measured amorphous metals it was 3% high on average, and its root-mean-square error in a change was 9%.", "g_per_cm3": 8.63}, "resistivity": {"method": "Calculated by the Kubo–Greenwood formula, in r²SCAN without spin, by our plane-wave PAW DFT code, at 500 eV on a shifted 3×3×3 mesh. The formula's delta function is broadened to a half-width of 0.1 eV at 1/e of its height. The conductivity is averaged over the axes. The structure is VASP's relaxed one, with no thermal motion, so the temperature enters only by the Fermi function. Spin–orbit coupling, localisation beyond the cell, and a real sample's impurities, voids and surfaces are left out.", "known_error": "It narrowly missed our bar on 93 measured amorphous metals with under 40% of Mn, Fe and Co. It was about 10% low on average, and the root-mean-square error of the logarithm was 26% (32% among films), against 53% for one constant. By a split made afterwards, the 71 that are based on transition metals give 21% against 28%, with 83% of clearly different pairs in the right order, where our bar is 85%. All ten that measure over 300 µΩ cm came out at 0.4 to 0.7 of that. Only one of the 93 held nitrogen, and none was a boride or phosphide of an early transition metal.", "cautions": ["Some of these results are doubtful; see the notes after them."], "at_300_k_microohm_cm": 117.0, "at_other_broadenings_microohm_cm": {"0.05 eV": 124.0, "0.2 eV": 114.0, "0.4 eV": 109.0}, "notes_on_the_results": {"cautions": ["In this cell, the program found no broadening at which the conductivity is level at 300 K.", "Among the checked alloys that were calculated at 100 to 200 µΩ cm, one constant did as well as this method (22%), so a small difference from another such alloy may not be real."]}}, "density_of_states": {"method": "Our sums over the same levels, in r²SCAN without spin, by our plane-wave PAW DFT code, each broadened by exp(−x²/s²) with s = 0.15 eV, and counting both spins.", "known_error": "It wasn't checked against measurements. A measured Sommerfeld coefficient is larger than the bare one, by the electrons' coupling to vibrations and spins.", "at_the_fermi_level_per_ev_and_atom": 0.92}, "run_times": ["r²SCAN ground state and Kubo–Greenwood sums in our DFT code (98 atoms): 354 s on 16 vCPUs (AMD EPYC)."]}